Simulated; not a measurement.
{"formula": "Ba2CaMoO6", "space_group": "Fm-3m", "property": "effective masses", "method": {"name": "r²SCAN without spin–orbit coupling or phonons, as the bare bands' conductivity masses, averaged over each edge's carriers at 300 K", "program": "The DFT code and BoltzTraP2 26.3.1", "known_error": "In our tests against HSE06 with spin–orbit coupling, r²SCAN's mean masses were 8% off for the electrons of 12 semiconductors and 13% off for the holes of nine, which were mostly too light."}, "notes": ["The distance to the next band is the least at one k-point, among the states within 0.1 eV of the edge.", "The remaining notes are on the crystal's structure and ground state.", "The gap in r²SCAN is typically 20 to 30% too narrow, by our tests."], "values": {"electron_mass_mₑ": 0.96, "electron_density_of_states_mass_mₑ": 2.3, "effective_density_of_conduction_states_at_300_K_per_cm3": 8.8e+19, "conduction_bottom_at": "X", "distance_to_the_next_conduction_band_eV": 0.81, "hole_mass_mₑ": 2.5, "hole_density_of_states_mass_mₑ": 8.0, "effective_density_of_valence_states_at_300_K_per_cm3": 5.7e+20, "valence_top_at": "Γ", "distance_to_the_next_valence_band_eV": 0.0}, "structure": {"cell": {"a": 8.391}, "sites": [["Ba", "8c", 0.25, 0.25, 0.25], ["Ca", "4a", 0, 0, 0], ["Mo", "4b", 0.5, 0.5, 0.5], ["O", "24e", 0.2712, 0, 0]], "relaxed_in": "r²SCAN", "starting_structure": "a measured one from the Crystallography Open Database"}, "ground_state": {"method": "r²SCAN", "program": "dft", "energy_above_hull_meV_per_atom": 0, "magnetic_order": "none"}, "notes_on_the_results": {"notes": ["Three bands meet at the valence top."]}, "run_times": {"this_property": ["r²SCAN single point with band energies, 2 runs (10 atoms, 4×4×4 k-mesh): 2 s (bands at 20 k-points) and 7 s (bands at 116 k-points) on 4 vCPUs (AMD EPYC).", "r²SCAN single point with band energies, 3 runs (10 atoms, 4×4×4 k-mesh): from 6 s (bands at 180 k-points) to 10 s (bands at 320 k-points) on 16 vCPUs (AMD EPYC), summing to 24 s.", "BoltzTraP2, band interpolation and Boltzmann transport (10 atoms, 9 bands, 284 irreducible k-points): 7 s on 4 vCPUs (Intel Xeon).", "Together these used 7.5 vCPU-minutes."]}}